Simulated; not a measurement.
{"formula": "BiAsSe3", "space_group": "R3m", "property": "surface energy and band edges", "of": {"face": "(0 0 0 1)", "terminations": ["Se, with As at 1.36 Å beneath it as cut", "Se, with Bi at 1.66 Å beneath it as cut"]}, "method": {"name": "r²SCAN+rVV10 on a slab, with HSE06 for the band edges that are marked so", "program": "dft", "known_error": "In our tests on ten faces, ionisation energies were on average 0.4 eV off in HSE06 and 0.8 in r²SCAN, and up to 1.1 and 1.7 too low (MgO), and seven faces' affinities 0.3 and 0.4 eV off on average, and up to 0.9 and 1.2; the surface energy is untested."}, "notes": ["Layers, chains or molecules can stay where the learned potential left them, with forces under the limit, so the outer atoms' moves are unsure.", "The cut breaks no bond between nearest neighbours.", "The slab's two sides differ, so its energy and stress are their means, and any pair of numbers is in the order of the terminations.", "The slab is bare and stoichiometric. A learned potential (PET-OMat) chose its cut and starting positions, from which r²SCAN+rVV10 relaxed it, with its middle held. A reconstruction may have been missed.", "The remaining notes are on the crystal's structure and ground state.", "The ground state's two gaps alone don't show whether spin–orbit coupling has inverted the bands.", "Without spin–orbit coupling, the gap in r²SCAN+rVV10 of a compound of Pb, Bi or Po can be far wider than the real one, as it is in PbTe and Bi₂Te₃.", "With spin–orbit coupling a gap in r²SCAN+rVV10 is usually too narrow, unless the bands are inverted, so it needn't be nearer the real one than the gap without."], "caution": "Some of these results are doubtful; see the notes after them.", "structure": {"cell": {"a": 3.954, "c": 28.77}, "sites": [["Bi", "3a", 0, 0, 0], ["As", "3a", 0, 0, 0.2044], ["Se", "3a", 0, 0, 0.3912], ["Se", "3a", 0, 0, 0.5966], ["Se", "3a", 0, 0, 0.8237]], "relaxed_in": "r²SCAN+rVV10", "starting_structure": "a calculated one, made by putting other elements into a structure from the Materials Project or the Crystallography Open Database and relaxing it with the learned potential PET-OMat", "slab": {"atoms": 15, "thickness_A": 28.8, "surface_cell": {"a": 3.95, "b": 3.95, "gamma": 120.0}}}, "values": {"mean_surface_energy_J_per_m2": 0.17, "cleavage_energy_meV_per_A2": 20.6, "ionisation_energy_eV": [5.62, 5.62], "electron_affinity_eV": [5.04, 5.04], "ionisation_energy_hse06_eV": [5.72, 5.76], "electron_affinity_hse06_eV": [4.95, 4.99], "mean_tensile_surface_stress_averaged_over_directions_N_per_m": 0.2, "outer_atoms_move_out_from_slab_middle_A": [{"Se": -0.01}, {"Se": -0.01}]}, "ground_state": {"method": "r²SCAN+rVV10", "program": "dft", "energy_above_hull_meV_per_atom": 53, "magnetic_order": "none"}, "notes_on_the_results": {"notes": ["The values leave out spin–orbit coupling, which takes the crystal's gap from 0.58 to 0.31 eV, and can move both band edges. If it inverts the bands, the real face may have states that cross the gap."]}, "run_times": {"this_property": ["The learned potential PET-OMat, first guess at the structure, which DFT may not use (5 atoms): 8 s on 4 vCPUs (Intel Xeon).", "The learned potential PET-OMat, screening and relaxations of candidate slabs (at most 128 atoms, 13 faces): 98 s on 16 vCPUs (Intel Xeon).", "r²SCAN+rVV10 single point, 5 runs: from 9 s (10 atoms, 64 k-points, cell with vacuum) to 25 s (15 atoms, 64 k-points, cell with vacuum) on 4 vCPUs (AMD EPYC), summing to 79 s.", "r²SCAN+rVV10 relaxation in a fixed cell (10 atoms, 36 k-points, cell with vacuum, 4 steps): 20 s on 4 vCPUs (Intel Xeon 6975P-C).", "r²SCAN+rVV10 relaxation in a fixed cell (15 atoms, 36 k-points, cell with vacuum, 4 steps): 12 s on 16 vCPUs (AMD EPYC).", "r²SCAN+rVV10 single point with band energies (15 atoms, 64 k-points, bands at 16 k-points, cell with vacuum): 12 s on 16 vCPUs (AMD EPYC).", "r²SCAN+rVV10 single point with band energies, 2 runs (5 atoms, bands at 1 k-point): 8 s (121 k-points) and 9 s (169 k-points) on 4 vCPUs (AMD EPYC).", "HSE06 single point with band energies (5 atoms, 121 k-points, bands at 4 k-points): 24 s on 16 vCPUs (AMD EPYC).", "HSE06 single point (10 atoms, 25 k-points, cell with vacuum): 22 s on 16 vCPUs (AMD EPYC).", "Together these used 53 vCPU-minutes."]}}